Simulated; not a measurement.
{"formula": "HfGeTe4", "space_group": "Cmc2_1", "property": "Seebeck coefficient against doping and temperature", "of": {"carriers": "holes"}, "method": {"name": "Boltzmann equation at a constant relaxation time, on HSE06's bands with spin–orbit coupling, as our own script fitted them to its levels and r²SCAN's", "program": "The DFT code and BoltzTraP2 26.3.1", "known_error": "In our tests on 16 doped crystals with gaps under 1 eV in r²SCAN, it missed 66 measured coefficients by 20 μV/K in the median, and nine in ten by under 70. Our checks add no k-points between the lines that a note describes, so a value can occasionally be off by several times what they show, above all where many bands cross near an edge, as in a supercell."}, "notes": ["Each mass is that of one parabolic band with as many holes and the same conductivity or Seebeck coefficient. Those are of the holes alone, and count the undoped crystal's own among them.", "The values without an axis are for grains of all orientations side by side.", "While one sign of carrier conducts, the coefficient depends on how the relaxation time changes with energy, and not on its length. The second set of values has scattering in proportion to the density of states, which in doped crystals missed measurements by more, nearly always falling short, and sometimes had the wrong sign.", "Doping only moves the Fermi level in the static crystal's bands, which is crude at 10²¹ per cm³. Phonon drag and polarons are left out, and whether the crystal can be so doped or so heated isn't calculated.", "The remaining notes are on the crystal's structure and ground state.", "With spin–orbit coupling a gap in r²SCAN+rVV10 is usually too narrow, so it needn't be nearer the real one than the gap without."], "caution": "Some of these results are doubtful; see the notes after them.", "values": {"net_doping_per_cm3": [1e+18, 1e+19, 1e+20, 1e+21], "seebeck_coefficient_microvolt_per_K": {"300 K": [363, 180, 64, 31], "600 K": [467, 282, 131, 57], "900 K": [162, 342, 189, 80]}, "seebeck_coefficient_with_scattering_by_density_of_states_microvolt_per_K": {"300 K": [303, 121, 16, -1], "600 K": [393, 203, 49, 2], "900 K": [286, 257, 90, 7]}, "seebeck_coefficient_by_axis_microvolt_per_K": {"a": {"300 K": [364, 183, 78, 47], "600 K": [484, 306, 166, 83], "900 K": [70, 378, 239, 110]}, "b": {"300 K": [372, 188, 66, 18], "600 K": [471, 285, 123, 27], "900 K": [194, 333, 169, 40]}, "c": {"300 K": [359, 175, 53, 3], "600 K": [455, 266, 108, 10], "900 K": [237, 317, 153, 23]}}, "conductivity_over_relaxation_time_1e18_per_ohm_m_s": {"300 K": [0.073, 0.69, 5.0, 29], "600 K": [0.059, 0.56, 4.5, 27], "900 K": [0.13, 0.47, 4.0, 25]}, "conductivity_over_relaxation_time_by_axis_1e18_per_ohm_m_s": {"a": {"300 K": [0.059, 0.55, 4.4, 50], "600 K": [0.051, 0.49, 4.5, 49], "900 K": [0.15, 0.49, 4.6, 46]}, "b": {"300 K": [0.046, 0.45, 3.6, 14], "600 K": [0.039, 0.38, 3.1, 13], "900 K": [0.08, 0.31, 2.6, 11]}, "c": {"300 K": [0.12, 1.1, 6.9, 22], "600 K": [0.086, 0.82, 5.9, 20], "900 K": [0.15, 0.62, 4.8, 17]}}, "undoped_seebeck_coefficient_microvolt_per_K": {"300 K": 24, "600 K": -6, "900 K": -4}, "undoped_seebeck_coefficient_with_scattering_by_density_of_states_microvolt_per_K": {"300 K": 540, "600 K": 314, "900 K": 218}, "undoped_seebeck_coefficient_by_axis_microvolt_per_K": {"a": {"300 K": -290, "600 K": -207, "900 K": -120}, "b": {"300 K": -51, "600 K": 24, "900 K": 41}, "c": {"300 K": 315, "600 K": 169, "900 K": 104}}, "undoped_conductivity_over_relaxation_time_1e18_per_ohm_m_s": {"300 K": 5.6e-06, "600 K": 0.0078, "900 K": 0.11}, "undoped_conductivity_over_relaxation_time_by_axis_1e18_per_ohm_m_s": {"a": {"300 K": 5.8e-06, "600 K": 0.009, "900 K": 0.15}, "b": {"300 K": 3.8e-06, "600 K": 0.0051, "900 K": 0.071}, "c": {"300 K": 7.3e-06, "600 K": 0.0094, "900 K": 0.13}}, "undoped_carriers_of_each_sign_per_cm3": {"300 K": 40000000000000.0, "600 K": 7.1e+16, "900 K": 1.3e+18}, "fermi_level_below_the_valence_band_top_eV": {"300 K": [-0.04, 0.03, 0.16, 0.44], "600 K": [-0.15, -0.03, 0.14, 0.43], "900 K": [-0.25, -0.11, 0.09, 0.41]}, "conductivity_mass_in_electron_masses": {"300 K": [0.38, 0.41, 0.57, 0.98], "600 K": [0.49, 0.5, 0.62, 1.0], "900 K": [0.6, 0.61, 0.71, 1.1]}, "seebeck_mass_in_electron_masses": {"300 K": [0.36, 0.37, 0.47, 1.0], "600 K": [0.43, 0.44, 0.54, 0.96], "900 K": [0.53, 0.54, 0.63, 0.92]}, "highest_power_factor_over_relaxation_time_1e10_W_per_m_K2_s": {"300 K": 3.8, "600 K": 11, "900 K": 18}, "doping_at_that_power_factor_per_cm3": {"300 K": 6e+20, "600 K": 6e+20, "900 K": 5e+20}, "seebeck_coefficient_at_that_power_factor_microvolt_per_K": {"300 K": 44, "600 K": 78, "900 K": 113}, "with_a_coefficient_of_at_least_100_microvolt_per_K": {"highest_power_factor_over_relaxation_time_1e10_W_per_m_K2_s": {"300 K": 2.4, "600 K": 9.0}, "doping_at_that_power_factor_per_cm3": {"300 K": 2e+19, "600 K": 2e+20}, "seebeck_coefficient_at_that_power_factor_microvolt_per_K": {"300 K": 135, "600 K": 100}}, "gap_of_these_bands_eV": 0.64}, "structure": {"cell": {"a": 3.996, "b": 16.154, "c": 11.028}, "sites": [["Hf", "4a", 0, 0.1531, 0], ["Ge", "4a", 0, 0.2716, 0.1893], ["Te", "4a", 0, 0.1208, 0.7276], ["Te", "4a", 0, 0.2231, 0.4237], ["Te", "4a", 0, 0.3982, 0.6869], ["Te", "4a", 0, 0.4805, 0.4696]], "relaxed_in": "r²SCAN+rVV10", "starting_structure": "a measured one from the Crystallography Open Database"}, "ground_state": {"method": "r²SCAN+rVV10", "program": "dft", "energy_above_hull_meV_per_atom": 0, "magnetic_order": "none"}, "notes_on_the_results": {"notes": ["The bands are r²SCAN's, corrected by a fit to HSE06's own levels at 36 k-points. Near the edges the fit misses a point that is left out of it by about 3 meV, on average.", "The bands have a gap of 0.64 eV, against a gap of 0.40 eV in r²SCAN with spin–orbit coupling. HSE06 was made self-consistent on a thin k-mesh, which can widen a narrow gap by about 0.05 eV.", "Within 0.3 eV of their top, the valence bands have maxima at the zone-boundary point k = (0, 1, 0) (one valley). Here k is in the reciprocal axes of the conventional cell. Valleys with a barrier of under 15 meV between them count as one. Where two bands cross, the interpolation can make the crossing look like a valley.", "The sums count the calculated bands' states within 1.2 eV of the band edges, with BoltzTraP2's limit on the Fermi function's argument (fd._FD_XMAX) set to 60. For the second set, our script finds the mean squared velocity at each energy in bins of 0.005 meV, on up to eight randomly shifted k-meshes.", "BoltzTraP2 interpolated the bands from 429 k-points that symmetry leaves distinct, and misses further points near the edges by about 1 meV. The crystal's lattice planes lie up to 11.0 Å apart, so each k-point near a band edge was put on a line of 12 across the zone, at right angles to those planes. As a check, the sums were repeated with lines of half as many, and with a Fourier series that is smoother from one line to the next, each time with other random shifts. That changes the given tables of Seebeck coefficients and conductivities by 5% or less, with a coefficient's size taken as at least 86 μV/K and at most 500.", "The undoped crystal's own electrons and holes change the coefficient by 10 μV/K or more up to 10¹⁹ per cm³ at 900 K, and the second set's often at heavier doping and lower temperature too. Those values hang on the gap, and on giving electrons and holes the same relaxation time.", "The undoped values hang on the gap, and the coefficient above all on the assumption that electrons and holes have the same relaxation time. At 600 and 900 K the two sets disagree even in its sign, so the bands alone don't settle it. At 300 and 600 K they hold only for a perfect crystal, since a real one's defects can outnumber so few carriers.", "The highest power factor is sought among the dopings of 10¹⁷ to 10²¹ per cm³ that give the coefficient the carriers' own sign, and leave the Fermi level within 0.5 eV of the gap. At 300 and 600 K its coefficient is under 100 μV/K in size, so the carriers' own conduction of heat would leave a poor thermoelectric.", "The remaining notes are on the crystal's structure and ground state.", "In r²SCAN+rVV10, a gap as narrow as this crystal's is often half the real one, or less."]}, "run_times": {"this_property": ["r²SCAN single point, 2 runs (12 atoms): 15 s (24 k-points) and 18 s (120 k-points) on 4 vCPUs.", "r²SCAN single point with band energies, 2 runs (12 atoms, 81 k-points): 27 s (bands at 8 k-points) and 53 s (bands at 99 k-points) on 4 vCPUs.", "r²SCAN+SOC single point with band energies, 5 runs (12 atoms, 81 k-points): from 31 s (bands at 6 k-points) to 89 s (bands at 68 k-points) on 16 vCPUs (AMD EPYC), summing to 4.9 min.", "Gaussian-process model of a hybrid's correction to the bands, 3 runs: 1 to 2 s each on 4 vCPUs (Intel Xeon), summing to 5 s.", "HSE06+SOC single point with band energies, 3 runs (12 atoms, 10 k-points, light settings): from 2.7 min (bands at 9 k-points) to 2.9 min (bands at 12 k-points) on 32 vCPUs (AMD EPYC), summing to 8.4 min.", "r²SCAN+SOC single point with band energies, 4 runs (12 atoms, 81 k-points): from 3.3 min to 4.0 min (both of those: bands at 70 k-points) on 16 vCPUs (Intel Xeon), summing to 15 min.", "BoltzTraP2, band interpolation and Boltzmann transport, 3 runs (12 atoms, 20 bands): from 25 s (333 irreducible k-points) to 34 s (429 irreducible k-points) on 4 vCPUs (Intel Xeon), summing to 84 s.", "BoltzTraP2, band interpolation and search for valleys (12 atoms, 20 bands, 154 irreducible k-points): 7 s on 4 vCPUs (Intel Xeon).", "Together these used 10 vCPU-hours."]}}